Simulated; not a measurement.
{"formula": "Cr2O2BrF", "space_group": "Pmm2", "property": "magnetic ground state among collinear orders", "method": {"name": "r²SCAN+U+rVV10 (U = 1 eV on Cr)", "program": "dft", "known_error": "On oxides and halides with a U in our tests, it told rightly whether a magnet has a net moment or is an antiferromagnet in 158 of 184, missed measured ordered moments by 0.3 μB on average, and gave an order to 10 of 11 that really have none. Its competing phases and elements may have used any of our builds. Put on one zero, their energies agreed within 0.13 meV per atom in nine of ten, but about one magnetic run in fifty ended in another state."}, "notes": ["The moments are spins alone, and a site's is that within a sphere whose radius is about 0.4 of its atom's shortest bond.", "A label such as Cr1 counts that element's sites, in the structure's order.", "In our tests on oxides, the gap in r²SCAN with a U missed measured ones by 0.5 eV on average, and was about as often too wide as too narrow."], "caution": "Some of these results are doubtful; see the notes after them.", "structure": {"cell": {"a": 3.129, "b": 3.87, "c": 6.993}, "sites": [["Cr", "1a", 0, 0, 0], ["Cr", "1d", 0.5, 0.5, 0.2413], ["O", "1b", 0, 0.5, 0.0573], ["O", "1c", 0.5, 0, 0.1827], ["Br", "1b", 0, 0.5, 0.5095], ["F", "1c", 0.5, 0, 0.8287]], "relaxed_in": "r²SCAN+U+rVV10 (U = 1 eV on Cr)", "starting_structure": "a calculated one from the Open Quantum Materials Database"}, "values": {"magnetic_order": "ferromagnetic", "kind_of_order_is_decided_in_this_method": false, "net_moment_μB_per_formula_unit": 6.0, "magnetisation_T": 0.83, "site_moments_μB": {"Cr1": 2.48, "Cr2": 2.46}, "list_of_orders": [{"order": "parallel spins", "energy_meV_per_magnetic_atom": 0}, {"order": "spins opposed in none of the Cr1–Cr2 pairs at 3.01 Å, none of the Cr1–Cr1 pairs at 3.13 Å, none at 3.87 Å, none of the Cr2–Cr2 pairs at 3.87 Å and all of the Cr1–Cr2 pairs at 5.86 Å", "energy_meV_per_magnetic_atom": 0.3}, {"order": "spins opposed in half of the Cr1–Cr2 pairs at 3.01 Å, none of the Cr1–Cr1 pairs at 3.13 Å, none at 3.87 Å, none of the Cr2–Cr2 pairs at 3.87 Å and half of the Cr1–Cr2 pairs at 5.86 Å", "energy_meV_per_magnetic_atom": 2.3}, {"order": "spins opposed in half of the Cr1–Cr2 pairs at 3.01 Å, none of the Cr1–Cr1 pairs at 3.13 Å, all at 3.87 Å, all of the Cr2–Cr2 pairs at 3.87 Å and half of the Cr1–Cr2 pairs at 5.86 Å", "energy_meV_per_magnetic_atom": 23}]}, "ground_state": {"method": "r²SCAN+U+rVV10", "program": "dft", "energy_above_hull_meV_per_atom": 83}, "notes_on_the_results": {"notes": ["By their coarse meshes of k-points, the list's energies can be several meV off.", "The magnetic order is undecided, since the lowest states are too close to rank with confidence. One of them has opposed spins and no net moment, and the values are for another. The pairs that O bridges at over 140° are Cr–O–Cr at 3.87 Å (156 to 157°).", "This is the lowest state found from 14 collinear starts. The list's distances and energies, per Cr, are from rougher runs with fewer k-points, on the structure relaxed from parallel spins. With the full k-points, and relaxed only where that promised a gain, the best other state lies 0.3 meV per Cr higher. The gap depends on the order: in r²SCAN+U+rVV10 and on the same k-points, another state, with opposed spins and no net moment, has a gap that is 0.06 eV wider. In the rougher runs, an opposed order at +2.3 meV per Cr has a gap in r²SCAN+U+rVV10 that is 0.30 eV wider than parallel spins'. The list leaves out further states, from +3.8 up."]}}